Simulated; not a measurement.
{"formula": "ScCu2Zn", "space_group": "P6_3/mmc", "property": "plasma frequency and Fermi velocity", "method": {"name": "r²SCAN", "program": "The DFT code and BoltzTraP2 26.3.1", "known_error": "In our tests on 28 metals, its plasma frequencies missed the measured ones by 13% in the median and were mostly too high, most of all in the magnets Fe and FeSn, at 1.7 and 2.6 times the measured."}, "notes": ["BoltzTraP2 interpolated the bands from 6171 irreducible k-points. The sums over the Fermi surface are at 300 K, without spin–orbit coupling. The plasma frequency is Drude's, unscreened. All electrons are taken to have one mean free path λ, which isn't calculated. Correlations that make electrons heavier are left out."], "values": {"plasma_frequency_eV": 5.09, "rms_fermi_velocity_1e5_m_per_s": 4.82, "resistivity_times_mean_free_path_1e-16_ohm_m2": 10.4, "lowest_plasma_frequency_eV": 4.14, "highest_plasma_frequency_eV": 5.51, "resistivity_times_mean_free_path_along_best_axis_1e-16_ohm_m2": 9.44, "resistivity_times_mean_free_path_along_worst_axis_1e-16_ohm_m2": 12.9}, "structure": {"cell": {"a": 4.171, "c": 7.995}, "sites": [["Sc", "2c", "1/3", "2/3", 0.25], ["Cu", "4f", "1/3", "2/3", 0.5851], ["Zn", "2a", 0, 0, 0]], "relaxed_in": "r²SCAN", "starting_structure": "a calculated one from the Open Quantum Materials Database"}, "ground_state": {"method": "r²SCAN", "program": "dft", "energy_above_hull_meV_per_atom": 6, "magnetic_order": "none"}, "notes_on_the_results": {"notes": ["The plasma frequency is 5.51 eV in the ab plane and 4.14 along c, with a root mean square of 5.09. On their own k-mesh, these sums have 0.64 states per eV and atom at the Fermi level.", "The resistivity times λ is 9.44 × 10⁻¹⁶ Ω m² in the ab plane and 12.9 along c, with a harmonic mean of 10.4."]}, "run_times": {"this_property": ["r²SCAN single point with band energies, 2 runs (8 atoms, 500 k-points): 11 s (bands at 64 k-points) and 16 s (bands at 150 k-points) on 4 vCPUs (AMD EPYC).", "r²SCAN single point with band energies, 14 runs (8 atoms, 500 k-points): from 8 s (bands at 320 k-points) to 19 s (bands at 1,234 k-points) on 16 vCPUs (AMD EPYC), summing to 3.1 min.", "BoltzTraP2, band interpolation and Boltzmann transport, 5 runs (8 atoms): from 9 s (6 bands, 150 irreducible k-points) to 66 s (7 bands, 2,208 irreducible k-points) on 4 vCPUs (AMD EPYC), summing to 1.9 min.", "BoltzTraP2, band interpolation and Boltzmann transport (8 atoms, 7 bands, 6,171 irreducible k-points): 3.6 min on 32 vCPUs (AMD EPYC).", "Together these used 2.9 vCPU-hours."]}}